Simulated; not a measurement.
{"formula": "CsPb2Br5", "space_group": "I4/mcm", "property": "relaxed structure and ground state", "method": {"name": "rVV10", "program": "VASP 6.6.1", "in_general": "The crystal is relaxed with density functional theory in VASP, a plane-wave PAW code, using rVV10, a nonlocal van der Waals functional, with spin. DFT starts from a learned potential's guess (PET-MAD or PET-OMat) where that lies near the starting structure, and from the starting structure too where the guess goes far. A few collinear magnetic orders are tried wherever a moment survives, and the relaxation keeps the starting symmetry unless such an order lowers it. All this is at 0 K, for perfectly ordered crystals, without zero-point energy, spin–orbit coupling or a Hubbard U. VASP gives the energies, forces and stresses, and our own optimiser moves the atoms and the cell, with the stress corrected for the finite cutoff.", "caveats": ["Spin–orbit coupling, which is left out, may narrow this gap. In our tests on 186 insulators with lead, pooled over methods from PBE and r²SCAN to hybrids and G₀W₀, it took 0.3 eV off the gap in the median, and up to 1.4."]}, "values": {"volume_Å3_per_atom": 34.11, "density_g_per_cm3": 5.76, "formation_energy_eV_per_atom": -1.199, "band_gap_eV": 2.9, "least_direct_gap_eV": 3.09, "magnetic_order": "none"}, "structure": {"cell": {"a": 8.573, "c": 14.849}, "sites": [["Cs", "4a", 0, 0, 0.25], ["Pb", "8h", 0.1641, 0.6641, 0], ["Br", "4c", 0, 0, 0], ["Br", "16l", 0.1509, 0.6509, 0.366]], "relaxed_in": "rVV10", "starting_structure": "a calculated one from the Materials Project", "before_relaxation": {"space_group": "I4/mcm", "cell": {"a": 8.537, "c": 15.586}, "sites": [["Cs", "4a", 0, 0, 0.25], ["Pb", "8h", 0.1674, 0.6674, 0], ["Br", "4c", 0, 0, 0], ["Br", "16l", 0.1538, 0.6538, 0.3736]]}}, "notes_on_the_results": {"notes": ["Relaxed CsPb₂Br₅: space group I4/mcm, 16 atoms in the primitive cell, 34.11 Å³ per atom, 5.76 g/cm³", "Neighbours: Cs has 10 Br (8 at 3.69 and 2 at 3.71 Å). Pb has 8 Br (2 at 3.00, 2 at 3.21 and 4 at 3.36 Å). Br1 has 4 Pb at 3.21 Å and 2 Cs at 3.71 Å. Br2 has 3 Pb (1 at 3.00 and 2 at 3.36 Å) and 2 Cs at 3.69 Å. The shortest Pb–Pb distance is 3.98 Å.", "Formation energy: −1.199 eV per atom, from bcc Cs (space group Im-3m), fcc Pb (space group Fm-3m) and solid Br₂ (space group Cmce).", "Magnetism: no moments survive from a start with parallel spins.", "Band gap (rVV10): 2.90 eV, indirect, from a point near k = (0.53, 0, 0.05) to the zone-boundary point k = (0, 0, 1). The least direct gap is 3.09 eV, at a point near k = (0.06, 0.05, 1). Spin–orbit coupling, which is left out, may narrow this gap. In our tests on 186 insulators with lead, pooled over methods from PBE and r²SCAN to hybrids and G₀W₀, it took 0.3 eV off the gap in the median, and up to 1.4. Here k is in the reciprocal axes of the conventional cell."]}, "run_times": {"this_calculation": ["The learned potential PET-MAD, first guess at the structure, which DFT may not use (16 atoms): 8 s on 4 vCPUs (AMD EPYC).", "VASP, rVV10 single point, 2 runs (16 atoms): 75 s (36 k-points) and 2.3 min (16 k-points, spin-polarised, light settings) on 32 vCPUs (AMD EPYC).", "The learned potential PET-OMat, finite-difference Hessian to precondition DFT's relaxation, 2 runs (16 atoms): 8 to 9 s each on 4 vCPUs (Intel Xeon).", "VASP, rVV10 relaxation, 2 runs (16 atoms, 16 k-points): 3.3 min (3 steps) and 5.7 min (7 steps) on 32 vCPUs.", "VASP, rVV10 single point with band energies (16 atoms, 16 k-points, bands at 136 k-points): 7.1 min on 32 vCPUs (AMD EPYC).", "Together these used 10 vCPU-hours."]}}